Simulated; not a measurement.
{"formula": "LuAsO4", "space_group": "I4_1/amd", "property": "refractive index and optical absorption", "method": {"name": "r²SCAN by independent particles, moved to HSE06's gap, without excitons, local fields, phonons or spin–orbit coupling", "program": "dft", "known_error": "In our tests on 54 crystals with direct gaps over 1.2 eV, it missed the refractive index measured below the gap by 3% on average, while Abbe numbers were about a quarter too high, and absorption near the edge was often only half the measured."}, "notes": ["r²SCAN puts lutetium's filled 4f level too high, so it may form the valence top here or mix into it, where a real crystal's doesn't.", "The remaining notes are on the crystal's structure and ground state.", "The gap in r²SCAN is typically 20 to 30% too narrow, by our tests."], "caution": "Some of these results are doubtful; see the notes after them.", "values": {"refractive_index_at_long_wavelengths": 1.82, "electronic_permittivity": 3.32, "refractive_index_at_589_nm": 1.84, "refractive_index_at_589_nm_by_polarisation": {"across c": 1.81, "along c": 1.91}, "birefringence_at_long_wavelengths": 0.094, "birefringence_at_589_nm": 0.097, "abbe_number": 58, "onset_of_direct_absorption_at_1_per_μm_eV": 6.21, "onset_above_band_gap_eV": 0.23, "onset_of_direct_absorption_at_10_per_μm_eV": 7.06, "direct_absorption_at_589_nm_per_μm": 0, "efficiency_of_an_ideal_solar_cell_0.5_μm_thick_by_direct_absorption_percent": 0.0}, "structure": {"origin_choice": 2, "cell": {"a": 6.958, "c": 6.234}, "sites": [["Lu", "4a", 0, 0.75, 0.125], ["As", "4b", 0, 0.25, 0.375], ["O", "16h", 0, 0.067, 0.1976]], "relaxed_in": "r²SCAN", "starting_structure": "a measured one from the Crystallography Open Database"}, "ground_state": {"method": "r²SCAN", "program": "dft", "energy_above_hull_meV_per_atom": 0, "magnetic_order": "none"}, "notes_on_the_results": {"notes": ["Every transition is moved up by 1.27 eV, which makes the least direct gap 5.98 eV, as in HSE06. That is also its band gap.", "The transition across r²SCAN's least direct gap, at Γ, is forbidden or nearly so: its Kane energy 2|p|²/m is under 0.01 eV. The first transition at that point whose mean Kane energy is 1 eV or more lies 0.20 eV higher.", "Some polarisation reaches 1 per μm at 6.19 eV, and at 6.35 eV all of them do, a spread of 0.16 eV. By axis, it is first reached at 6.19 eV across c and 6.35 eV along c.", "Up to 13 eV, the mean ε₂, smoothed, has peaks of 4.3 at 9.2 eV, 5.1 at 9.9 eV and 4.6 at 12.1 eV.", "Spin–orbit coupling, which is left out, narrows the band gap by 0.10 eV, and may move the onsets by as much.", "The onsets share the error of HSE06's gap. In our tests on crystals other than halides to which it gave 4 to 6 eV, HSE06 missed 14 measured band gaps by 0.4 eV on average, nearly always too narrow, and 28 edges of absorption by as much, either way."]}, "run_times": {"this_property": ["HSE06 single point with band energies (12 atoms, 32 k-points, bands at 2 k-points): 11 s on 16 vCPUs (AMD EPYC).", "r²SCAN single point with independent-particle optics, 2 runs (12 atoms, 5×5×5 k-mesh): 7 s (1 k-point for the optics, 33 empty bands) and 75 s (45 empty bands) on 4 vCPUs (AMD EPYC).", "Together these used 8.4 vCPU-minutes."]}}